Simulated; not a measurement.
{"formula": "CuMg2InS4", "space_group": "I-42m", "property": "point defect", "of": {"defect": "Li on Mg's site"}, "method": {"name": "HSE06 supercell at one k-point, with the atoms held where r²SCAN left them after a search in PBEsol, and corrected for its size", "program": "VASP 6.6.1, with our DFT code for the band gap and the permittivities, and pydefect 0.10.1 for the correction", "known_error": "Only two deep acceptors' levels were checked, which were 0.06 and 0.13 eV deeper than measured; it binds localised holes less deeply than our study in r²SCAN, by up to 2 eV in the widest gaps."}, "notes": ["Charges from +1 to −1 were calculated, in a supercell of 48 atoms whose images lie 10.5 Å apart. There, at one mean-value k-point, away from Γ, VASP relaxed ten defect structures with PBEsol, and then, with r²SCAN, the best at each charge that the defect held. A relaxation stops, often at its first step in the second functional, once it is predicted to gain under 4 meV more in the first or 8 meV in the second, and that gain is counted. One that runs out of steps may have up to 50 meV left. The size correction (after Kumagai and Oba) uses a static permittivity of 7.9 to 8.0 by axis.", "Only the nearest neighbours are listed, so longer bonds may be left out.", "The remaining notes are on the crystal's structure and ground state.", "r²SCAN puts Cu's and Ag's filled d levels too high, so such a compound's gap is typically 0.6 to 1.1 eV too narrow, and can close."], "caution": "Some of these results are doubtful; see the notes after them.", "structure": {"cell": {"a": 5.609, "c": 11.159}, "sites": [["Cu", "2a", 0, 0, 0], ["Mg", "4d", 0, 0.5, 0.25], ["In", "2b", 0, 0, 0.5], ["S", "8i", 0.2385, 0.2385, 0.1223]], "relaxed_in": "r²SCAN", "starting_structure": "a calculated one, made by putting other elements into a structure from the Materials Project or the Crystallography Open Database and relaxing it with the learned potential PET-OMat"}, "values": {"host_band_gap_eV": 2.4, "stable_charges": [0, -1], "further_charges_may_be_stable": true, "transition_levels": [{"charges": "0/-1", "above_valence_band_eV": 0.45, "below_conduction_band_eV": 1.95}]}, "ground_state": {"method": "r²SCAN", "program": "our DFT code", "energy_above_hull_meV_per_atom": 28, "magnetic_order": "none"}, "notes_on_the_results": {"notes": ["VASP then ran HSE06 on three of the defect's structures and on the perfect cell, with the atoms held. Those are the states that were stable in r²SCAN or might become so, and the hybrid hasn't tested any other charge. The valence-band top is the perfect cell's highest level, moved by r²SCAN's step from its k-point to the true top, and the gap of 2.4 eV is HSE06's by our DFT code.", "As the Fermi level rises through the gap, the defect's charge goes from 0 to −1. (0/−1) lies 0.45 eV above the valence-band top and 1.95 eV below the conduction-band bottom. No positive state was found to be stable in the gap (but no starting structure put a second hole into the first one's distortion).", "Counting from the valence-band top, the study from r²SCAN's energies, in the same gap, has (0/−1) at 0.60 eV. That study's energy at a charge of 0 isn't plain r²SCAN's, whose self-interaction tends to spread a carrier. The trapped hole's energy is taken from its orbital, as calculated in the same structure without that carrier.", "At a charge of −1, it has 4 S at 2.41 Å, where Mg had 4 S at 2.44 Å. At a charge of 0, with one unpaired electron and 53% of the atoms' spin on two Cu, it has 4 S at 2.39 to 2.47 Å, where Mg had 4 S at 2.44 Å.", "With self-interaction taken out, the study in r²SCAN traps a hole 0.60 eV from the valence-band top, at a charge of 0. Methods can differ by half an eV or more on such a carrier, even on one structure.", "HSE06 often makes so wide a gap too narrow, by a few tenths of an eV or, in the widest, by over 2 eV, so levels may lie further from one edge or both than is given, and one just inside the true gap may be missed."]}, "run_times": {"this_property": ["Our DFT code, r²SCAN single point (8 atoms, 75 k-points): 8 s on 4 vCPUs (AMD EPYC).", "Our DFT code, HSE06 single point (8 atoms, 75 k-points): 22 s on 16 vCPUs (AMD EPYC).", "Our DFT code, r²SCAN single point with band energies (8 atoms, 5×5×5 k-mesh, bands at 4 k-points): 8 s on 4 vCPUs (AMD EPYC).", "Our DFT code, r²SCAN DFPT Γ-point phonons, permittivity and Born charges with their ground state (8 atoms, 5×5×5 k-mesh, further k-points of its own for the field's response): 29 s on 16 vCPUs (AMD EPYC).", "pydefect, finite-size charge corrections, 14 runs: 2 to 3 s each on 4 vCPUs, summing to 34 s.", "Its runs, timed or not, include those on the perfect crystal, and the semilocal search for the defect's structures."]}}